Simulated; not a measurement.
{"series": "Cu(iPr-amd)* → Cu* + iPr-amd* (iPr-amd is N,N'-diisopropylacetamidinate, C8H17N2) on θ-CuAl₂(001)", "what_changes": "the layer that covers the face", "about": "These values are gathered from the members' own records, and the series may have further members that aren't given here. A pair of members is compared in the methods that have both. The methods disagree on it if two put it in opposite orders, each by more than any stated margin, and it's otherwise too close to tell if one is within that margin. Signs are counted likewise. A percentage is null where the mean size is within the margin. Agreement between methods doesn't show that they're right.", "quantities": [{"quantity": "the top above the free molecule, in eV", "methods_and_checks": ["Plane-wave PAW DFT. rev-vdW-DF2 made the structures and vibrations, from starts that learned potentials proposed, and r²SCAN+rVV10, optB88-vdW and RPBE are single points on those structures. optB88-vdW is close kin to rev-vdW-DF2, so their agreement shows little. RPBE has no dispersion, so it binds large fragments too weakly, to the slab and to each other. A star marks what is adsorbed. Energies are electronic, with no zero-point energy unless they say so. PET-MAD ran with D3 dispersion. A covered cell keeps its whole layer, and no barrier to getting through that is counted. Against 15 barriers of small molecules on Ru, Rh, Ir and NiAl, derived from measurements (three are those of functionals that match molecular beams, one of them RPBE), the mean absolute error was 0.41 eV (46% of the mean size) in rev-vdW-DF2, 0.50 (55%) in r²SCAN+rVV10, 0.35 (39%) in optB88-vdW and 0.16 (18%) in RPBE. On average rev-vdW-DF2 put the 7 from the gas 0.56 eV (77%) too low, the 5 splittings on the surface 0.29 eV (31%) too low and the 3 recombinations 0.28 eV (22%) too high. In rev-vdW-DF2, 29 differences between them of over 0.2 eV (0.87 on average) were 58% off, and 86% had the right sign. So rev-vdW-DF2 missed our pass mark (0.2 eV and 25%, with differences under 50% off and 85% right in sign). RPBE met it. Trends between faces are barely tested. No measured case had a halogen, a precursor or a large ligand, or was on Mo or a silicide. That check is of clean faces. Among spectators only two values were checked, water's binding among O on Ru and CO's barrier to burning among O on Rh (with 0.44 of a layer, against the measured 0.5), and the mean absolute error was 0.18 eV (20% of the mean size) in rev-vdW-DF2, 0.33 (37%) in r²SCAN+rVV10, 0.18 (21%) in optB88-vdW and 0.27 (30%) in RPBE. These are too few for a pass."], "members": [{"member": "none", "rev-vdW-DF2": -3.7, "r²SCAN+rVV10": -3.94, "optB88-vdW": -3.86, "RPBE": -2.1}, {"member": "iPr-amd*, 1 in the cell, or 0.5 a nm² (iPr-amd is N,N'-diisopropylacetamidinate, C8H17N2)", "note": "On the lowest proposed path DFT found no saddle, and its start relaxed straight to the products. Its own record lists doubts.", "rev-vdW-DF2": -3.89, "r²SCAN+rVV10": -4.21, "optB88-vdW": -4.14, "RPBE": -2.13}, {"member": "iPr-amd*, 2 in the cell, or 1.1 a nm² (iPr-amd is N,N'-diisopropylacetamidinate, C8H17N2)", "note": "Its own record lists doubts. ", "rev-vdW-DF2": -3.32, "r²SCAN+rVV10": -3.6, "optB88-vdW": -3.66, "RPBE": -1.12}, {"member": "CH3CH(CH2)CH3*, 5 in the cell, or 2.7 a nm² (CH3CH(CH2)CH3 is isobutyl, C4H9)", "note": "Its own record lists doubts.", "rev-vdW-DF2": -3.68, "r²SCAN+rVV10": -3.98, "optB88-vdW": -4.05, "RPBE": -0.81}, {"member": "CH3*, 7 in the cell, or 3.8 a nm²", "note": "Its own record lists doubts. ", "r²SCAN+rVV10": -4.15, "optB88-vdW": -3.98, "RPBE": -1.38}, {"member": "C2H5*, 10 in the cell, or 5.5 a nm²", "note": "Its own record lists doubts. ", "rev-vdW-DF2": -1.07, "r²SCAN+rVV10": -1.64, "optB88-vdW": -1.38, "RPBE": 1.99}, {"member": "CH3*, 12 in the cell, or 6.6 a nm²", "note": "Its own record lists doubts. ", "rev-vdW-DF2": -1.98, "r²SCAN+rVV10": -2.23, "optB88-vdW": -2.25, "RPBE": 0.94}, {"member": "Al*, 29 in the cell, or 15.9 a nm²", "note": "Its own record lists doubts.", "rev-vdW-DF2": -4.25, "r²SCAN+rVV10": -4.72, "optB88-vdW": -4.34, "RPBE": -2.86}, {"member": "H*, 30 in the cell, or 16.4 a nm²", "note": "On the lowest proposed path DFT found no saddle, and its start relaxed straight to the products. Its own record lists doubts. ", "rev-vdW-DF2": -2.67, "r²SCAN+rVV10": -3.51, "optB88-vdW": -2.6, "RPBE": -0.4}, {"member": "Cu*, 40 in the cell, or 21.9 a nm²", "note": "Its own record lists doubts.", "rev-vdW-DF2": -4.22, "r²SCAN+rVV10": -5.04, "optB88-vdW": -4.36, "RPBE": -2.2}]}]}